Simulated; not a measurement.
{"formula": "Na3MnH8", "space_group": "I-42m", "property": "relaxed structure and formation energy", "method": {"name": "r²SCAN", "program": "dft", "known_error": "On compounds other than oxides and halides in our tests, it missed measured formation enthalpies by 0.06 eV per atom and volumes by 1.6% on average. Its competing phases and elements may have used any of our builds. Put on one zero, their energies agreed within 0.13 meV per atom in nine of ten, but about one magnetic run in fifty ended in another state."}, "notes": ["A learned potential took the relaxation's first steps, and DFT finished it. No distortion of lower symmetry was looked for, except any that an order of spins or orbitals brings, so the crystal may be unstable against one.", "The hull is built from a list of measured and predicted phases of these elements, in the same method. Most of those were relaxed by a learned potential and then loosely by DFT, which in a few left the potential's cell as it was.", "In our tests the cohesive energies of 22 transition metals missed by 0.4 eV per atom on average, and a compound carries its elements' errors in proportion.", "The formation energy leaves out zero-point energy, which matters with so much hydrogen.", "A label such as Na1 counts that element's sites, in the structure's order.", "The formation energy is relative to bcc Na, antiferromagnetic δ-Mn (lower in r²SCAN than its usual form) and H₂ molecules.", "The gap in r²SCAN is typically 20 to 30% too narrow, by our tests."], "caution": "Some of these results are doubtful; see the notes after them.", "values": {"formation_energy_eV_per_atom": -0.178, "energy_above_hull_meV_per_atom": 4, "cohesive_energy_eV_per_atom": 2.27, "band_gap_eV": 1.82, "gap_is_direct": false, "least_direct_gap_eV": 2.13, "density_g_per_cm3": 2.08, "volume_Å3_per_atom": 8.76, "magnetic_order": "none", "dimensions_of_bonding": 3, "is_polar": false, "nearest_neighbours_Å": {"Mn–H": 1.54, "Na–H": 2.25}, "neighbours": {"Na1": "8 H (4 at 2.32 and 4 at 2.45 Å)", "Na2": "8 H (4 at 2.25 and 4 at 2.42 Å)", "Mn": "8 H (4 at 1.54 and 4 at 1.59 Å) [MnH₈ triangular dodecahedron]", "H1": "1 Mn at 1.54 Å and 3 Na (2 at 2.25 and 1 at 2.45 Å)", "H2": "1 Mn at 1.59 Å and 3 Na (1 at 2.32 and 2 at 2.42 Å)"}, "shortest_distances_of_other_pairs_Å": {"Na–Na": 3.25, "Na–Mn": 3.25}, "lowest_mixture_of_other_formulas": [{"formula": "Na3MnH7", "space_group": "P4_2/mnm", "share_of_atoms": 0.917, "formation_energy_eV_per_atom": -0.199, "structure_is_by_analogy": true}, {"formula": "H2", "share_of_atoms": 0.083}], "energy_above_that_mixture_meV_per_atom": 4}, "structure": {"cell": {"a": 5.432, "c": 7.126}, "sites": [["Na", "2a", 0, 0, 0], ["Na", "4d", 0, 0.5, 0.25], ["Mn", "2b", 0, 0, 0.5], ["H", "8i", 0.1134, 0.1134, 0.3217], ["H", "8i", 0.202, 0.202, 0.551]], "relaxed_in": "r²SCAN", "before_relaxation": {"source": "a guess, made by putting other elements into another crystal's structure, and relaxing or resizing it with learned potentials", "space_group": "C2", "cell": {"a": 9.043, "b": 5.483, "c": 5.482, "beta": 127.16}, "sites": [["Na", "2a", 0, 0, 0], ["Na", "4c", 0.2498, 0.4992, 0.2533], ["Mn", "2b", 0, 0.4951, 0.5], ["H", "4c", 0.0467, 0.6971, 0.7497], ["H", "4c", 0.0581, 0.2951, 0.3598], ["H", "4c", 0.1735, 0.3817, 0.7949], ["H", "4c", 0.1819, 0.6069, 0.5783]]}}, "notes_on_the_results": {"notes": ["The crystal's relaxation began in space group C2 with 12 atoms in the primitive cell, and ended within 0.03 Å of the higher symmetry of space group I-42m.", "Through its 8 H, Na1 shares edges with 8 Na and 2 Mn, and corners with 4 Mn. Through its 8 H, Na2 shares edges with 8 Na and 4 Mn. Through its 8 H, Mn shares edges with 10 Na, and corners with 4 Na.", "Another structure of this formula, one built by analogy with a form of Na₃WH₈, in space group C2, is level with the crystal, and has nearly the same volume.", "No moments survive from a start with parallel spins.", "The band gap is indirect, from the zone-boundary point k = (0.5, 0.5, 0) to the zone-boundary point k = (0, 0, 1). The least direct gap lies at the zone-boundary point k = (0.5, 0.5, 0). Here k is in the reciprocal axes of the conventional cell."]}, "run_times": {"relaxation_and_ground_state": ["The learned potential PET-OMat, first guess at the structure, which DFT may not use (12 atoms): 10 s on 4 vCPUs (AMD EPYC).", "r²SCAN single point (12 atoms, 100 k-points, spin-polarised): 16 s on 4 vCPUs (Intel Xeon).", "r²SCAN relaxation (12 atoms, 100 k-points, 7 steps): 16 s on 4 vCPUs (Intel Xeon).", "r²SCAN relaxation (12 atoms, 7×7×7 k-mesh, 2 steps): 5 s on 16 vCPUs (AMD EPYC).", "r²SCAN single point with band energies, 2 runs (12 atoms, 105 k-points): 6 s (bands at 19 k-points) and 27 s (bands at 152 k-points) on 4 vCPUs (Intel Xeon).", "Together these used 6.3 vCPU-minutes."]}}